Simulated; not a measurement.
{"formula": "NbSnBi", "space_group": "Fddd", "property": "Bader charges", "method": {"name": "r²SCAN, with Bader's analysis of the density", "program": "our DFT code", "known_error": "In our tests on over 100 crystals, our DFT code's and VASP's mean charges of an element differed by 0.01 e in the median, and by about 0.3 e at most, in perchlorates, where our DFT code's match a calculation with all the electrons."}, "notes": ["A Bader charge is not an oxidation state: in a salt it's usually smaller, and in an alloy it also counts how the atoms share the space.", "Our own script averages the atoms' charges, and gives any maximum of the density on a bond between two like atoms of a non-metal or metalloid to those atoms.", "Electrons between the atoms, as in an electride, count as an atom's unless the density has a maximum there.", "The values leave out spin–orbit coupling."], "structure": {"origin_choice": 2, "cell": {"a": 5.71, "b": 10.049, "c": 19.612}, "sites": [["Nb", "16g", 0.125, 0.125, 0.2519], ["Sn", "16f", 0.125, 0.2922, 0.125], ["Bi", "16g", 0.125, 0.125, 0.5482]], "relaxed_in": "r²SCAN", "starting_structure": "a calculated one from the Alexandria database"}, "values": {"mean_charges_e": {"Nb": 0.65, "Sn": -0.32, "Bi": -0.33}, "mean_basin_volumes_Å3": {"Nb": 17.1, "Sn": 25.8, "Bi": 27.5}}, "ground_state": {"method": "r²SCAN", "program": "our DFT code", "energy_above_hull_meV_per_atom": 56, "magnetic_order": "none"}, "run_times": {"this_property": ["Our DFT code, r²SCAN single point with Bader charges (12 atoms, 320 k-points): 17 s on 16 vCPUs (AMD EPYC)."]}}